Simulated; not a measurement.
{"formula": "Cs4Mg3F10", "space_group": "Cmce", "property": "dielectric response", "method": {"name": "r²SCAN perturbation theory, at 0 K", "program": "dft", "known_error": "In our tests against measurements, in r²SCAN, electronic permittivities of main-group and closed-shell compounds were typically 4% too high (65 crystals), and static ones under 20 were 4% off (85, mostly measured at room temperature)."}, "notes": ["The indices and the reflectance, at normal incidence, hold well below the gap and above the vibrations, and the polarisability is by Clausius and Mossotti's relation. A single permittivity is a mean over directions, and the single index and the reflectance follow from the mean electronic permittivity. The principal indices are listed lowest first, and the birefringence is their spread.", "Tensors have x along a and y in the plane of a and b, and a Born tensor is that of the atom at its site's listed position, with a row for each direction of the field. An element's sites are numbered in the structure's order.", "The listed frequencies are harmonic, at Γ and transverse, with each degenerate set given once. Stability away from Γ wasn't calculated.", "The remaining notes are on the crystal's structure and ground state.", "The gap of a halide in r²SCAN is typically 25 to 35% too narrow, by our tests."], "values": {"static_permittivity": 7.43, "electronic_permittivity": 2.19, "ionic_permittivity": 5.24, "refractive_index": 1.48, "principal_refractive_indices": [1.474, 1.478, 1.484], "birefringence": 0.01, "reflectance_below_the_gap": 0.037, "electronic_polarisability_Å3_per_formula_unit": 20.6, "static_permittivity_tensor": [[6.59, 0, 0], [0, 6.24, 0], [0, 0, 9.46]], "electronic_permittivity_tensor": [[2.2, 0, 0], [0, 2.18, 0], [0, 0, 2.17]], "born_charges_e": [{"site": "Cs1", "mean": 1.34, "tensor": [[1.35, 0, 0], [0, 1.36, 0.07], [0, 0.07, 1.31]]}, {"site": "Cs2", "mean": 1.33, "tensor": [[1.38, 0, 0], [0, 1.37, 0.08], [0, 0.08, 1.24]]}, {"site": "Mg1", "mean": 1.97, "tensor": [[1.98, 0, 0], [0, 1.94, -0.08], [0, -0.06, 2.0]]}, {"site": "Mg2", "mean": 2.03, "tensor": [[2.04, 0, 0], [0, 2.01, -0.03], [0, -0.02, 2.04]]}, {"site": "F1", "mean": -1.12, "tensor": [[-1.18, 0, 0.11], [0, -1.02, 0], [0.12, 0, -1.15]]}, {"site": "F2", "mean": -1.14, "tensor": [[-1.11, 0, 0], [0, -1.11, -0.02], [0, -0.03, -1.2]]}, {"site": "F3", "mean": -1.16, "tensor": [[-1.16, 0, 0], [0, -1.3, -0.02], [0, -0.02, -1.02]]}, {"site": "F4", "mean": -1.13, "tensor": [[-1.15, -0.04, -0.05], [-0.04, -1.14, 0.05], [-0.04, 0.04, -1.11]]}], "infrared_active_frequencies_cm-1": [37, 48, 48, 65, 70, 72, 83, 83, 99, 104, 105, 114, 121, 147, 148, 149, 165, 199, 216, 231, 233, 257, 257, 262, 276, 296, 312, 312, 327, 377, 389, 395, 422, 423, 441, 452, 456, 469, 473, 539, 541], "permittivity_that_each_adds": [0.02, 0.02, 0.97, 0.03, 0.01, 0.21, 0.04, 0.5, 0.08, 0.63, 0.88, 0.26, 0.38, 0.02, 0.03, 0.0, 0.02, 0.0, 0.01, 0.03, 0.08, 0.0, 0.0, 0.03, 0.0, 0.11, 0.01, 0.05, 0.22, 0.03, 0.0, 0.05, 0.04, 0.01, 0.2, 0.0, 0.07, 0.01, 0.18, 0.0, 0.0], "other_optical_frequencies_cm-1": [45, 47, 49, 50, 50, 61, 67, 70, 72, 74, 75, 76, 81, 83, 98, 99, 109, 114, 120, 129, 135, 138, 142, 145, 157, 159, 169, 186, 197, 201, 213, 223, 224, 230, 245, 260, 261, 266, 279, 286, 293, 303, 312, 315, 321, 326, 339, 350, 370, 383, 401, 431, 434, 435, 438, 471, 484, 496], "highest_polar_longitudinal_frequency_cm-1": 544}, "structure": {"cell": {"a": 6.127, "b": 14.559, "c": 13.628}, "sites": [["Cs", "8f", 0, 0.0509, 0.3612], ["Cs", "8f", 0, 0.246, 0.1071], ["Mg", "4a", 0, 0, 0], ["Mg", "8f", 0, 0.1166, 0.8427], ["F", "8e", 0.25, 0.3902, 0.25], ["F", "8f", 0, 0.0257, 0.1428], ["F", "8f", 0, 0.2478, 0.8518], ["F", "16g", 0.2101, 0.0962, 0.96]], "relaxed_in": "r²SCAN", "starting_structure": "a measured one from the Crystallography Open Database"}, "ground_state": {"method": "r²SCAN", "program": "dft", "energy_above_hull_meV_per_atom": 0, "magnetic_order": "none"}, "notes_on_the_results": {"notes": ["Of the 5.24 that the ions add to the mean permittivity, 0.97 comes from the vibration at 48 cm⁻¹ (kinetic energy 80% Cs and 17% F), 0.88 from that at 105 cm⁻¹ (54% F, 31% Cs and 15% Mg) and 0.63 from that at 104 cm⁻¹ (69% F, 18% Cs and 13% Mg). The polar vibrations' mean frequency, weighted by what each adds and taken over inverse squares, is 83 cm⁻¹.", "The lowest optical vibration's kinetic energy is 79% Cs and 16% F, and the highest one's 72% Mg and 28% F.", "The structure's symmetry forbids piezoelectricity."]}, "run_times": {"this_property": ["r²SCAN DFPT Γ-point phonons, permittivity and Born charges with their ground state (34 atoms, 16 k-points, further k-points of its own for the field's response): 95 s on 16 vCPUs (AMD EPYC)."]}}